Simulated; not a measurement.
{"property": "adsorption energy", "adsorbate": "Hf(NEt2)4", "adsorbate_name": "tetrakis(diethylamido)hafnium", "adsorbate_formula": "C16H40HfN4", "surface": "bare Mo(110)", "series": ["Adsorption of compounds of Hf on bare Mo(110), changing the ligands", "Adsorption of Hf(NEt2)4 on the close-packed faces of bare metals, changing the metal", "Adsorption of Hf(NEt2)4 on the metals, nitrides and oxides that meet in selective deposition, changing the surface"], "definition": "The energy of the slab with one adsorbate, less those of the relaxed clean slab and the free adsorbate, so that a negative one means binding. It has no zero-point, thermal or spin–orbit term.", "method": "Plane-wave PAW DFT, with a dipole correction and Gaussian smearing of 0.2 eV, extrapolated to none. r²SCAN+rVV10 relaxed the slabs at a cutoff of 570 eV with a shifted 2×2 mesh, and their energies are single points with a shifted 3×3 mesh. rev-vdW-DF2 and vdW-DF2 each relaxed the lowest structure and its references again, with no search of its own (so a looser form may be lower in it) and with the slab scaled to its own lattice, at 510 eV (570 for vdW-DF2). The free adsorbate is in a box, at Γ with 0.01 eV of smearing, relaxed from a conformer that the learned potential OrbMol chose. The DFT code's cutoffs are the middle of a smooth edge, and its single points have its search for lower electronic states. The slab's runs have no spin.", "slab": "The slab was cut from the bulk crystal, with 4 atomic layers. The lowest 2 are held at the bulk's places. Its pattern was then repeated in a wider cell. Its cell has 88 Mo, and one adsorbate on one side, which is 0.65 per nm².", "search": "The learned potential PET-MAD with D3 and another learned potential proposed poses from 240 starts and 48 further moves. DFT took a few steps in 10 trials, and went on to relax 5. The search was for the whole molecule, and didn't look for its reactions, whose products may lie much lower. Starts were put in contact, so a barrier may lie between the gas and a structure here.", "known_errors": "Against 16 measured energies of NH₃ and small organic molecules on Cu, Ag, Au and Pt, r²SCAN+rVV10 failed our check. It missed them by 0.22 eV on average (31% of their mean), always binding too strongly, and changes between like cases by 0.22 eV (42%). The other methods' errors in the energies were 11% in rev-vdW-DF2, 34% in vdW-DF2 and 55% in RPBE (4 cases). None of those adsorbates had Hf. Against the RPA on its own structures, on Cu, Ru, Mo and TiN, r²SCAN+rVV10 bound molecules more strongly by 0.42 eV on average (44%, in 38 cases), and atoms and radicals by 0.45 eV (12%, in 17). rev-vdW-DF2 did so by 21% and 13%. In 70 random cases, two searches that were at least as thorough as this one differed by over 0.05 eV in five (by up to 1.2 eV, or about 50%), and in a sixth only one of them found a minimum with the molecule whole. So a lower structure is missed in a few per cent or more. In 25 cases, 1.3 to 2 times the area moved the energy by 0.02 eV on average (1%), and 0.19 at most. On ten metallic faces two more held layers moved CO's and O's energies by 0.06 eV on average (2%), and by 0.13 at most.", "adsorption_energy_eV": {"r²SCAN+rVV10": -3.12, "rev-vdW-DF2": -2.61, "vdW-DF2": -0.75}, "agreement": "The 3 functionals agree on the sign. They span 2.37 eV, or 76% of r²SCAN+rVV10's value.", "log10_of_the_desorption_rate_per_s": {"about": "Only an estimate, which takes the binding energy for the barrier. Its prefactor of 1e16 per second is assumed, and could be off by two or three powers of ten. Each 0.1 eV of error in the energy is about another, and r²SCAN+rVV10 mostly binds too strongly, so the true rate is probably higher, and may lie outside the range. A reaction may come first.", "150 °C": {"r²SCAN+rVV10": -21, "range_over_the_functionals": [-21, 7]}, "300 °C": {"r²SCAN+rVV10": -11, "range_over_the_functionals": [-11, 9]}}, "in_r²SCAN+rVV10": {"geometry": {"about": "A bond here is a distance within 0.4 Å of the sum of two covalent radii, or 0.3 Å with H.", "binding": "3 of its N are each bonded to 1 Mo of the surface; 1 of its H is bonded to 1 Mo of the surface; 1 of its C is bonded to 1 Mo of the surface.", "bonds_to_the_surface": {"adsorbate N (which had bonds to 2 C and 1 Hf) to surface Mo": {"ang": [2.33, 2.4, 2.41], "bond_index_ICOBI": [0.35, 0.3, 0.3]}, "adsorbate H (which had bonds to 1 C) to surface Mo": {"ang": [2.15], "bond_index_ICOBI": [0.06]}, "adsorbate C (which had bonds to 1 C, 2 H and 1 N) to surface Mo": {"ang": [2.66], "bond_index_ICOBI": [0.08]}}, "height_of_its_lowest_N_over_the_outermost_Mo_ang": 2.42, "its_most_changed_bonds_free_and_adsorbed_ang": {"Hf–N": [[2.051, 2.212], [2.036, 2.177], [2.04, 2.159], [2.041, 2.112]], "C–N": [[1.455, 1.492], [1.456, 1.479], [1.454, 1.477], [1.447, 1.467]], "C–H": [[1.099, 1.13], [1.092, 1.115], [1.101, 1.118], [1.103, 1.119]]}, "largest_move_in_the_slab_but_for_H_ang": {"Mo": 0.17}, "shortest_distance_to_its_periodic_images_ang": 4.27}, "parts_of_the_energy_eV": {"straining_the_slab": 0.4, "straining_the_adsorbate": 2.35, "between_its_periodic_images_without_the_slab": -0.03, "joining_the_two_in_those_shapes": -5.84}, "rVV10's_term_within_the_whole_eV": -1.86, "bader_charges_e": {"net_on_the_adsorbate's_atoms": -0.48, "at_its_closest_bonds_before_and_after": {"adsorbate N (which had bonds to 2 C and 1 Hf)": [-1.26, -1.23], "adsorbate H (which had bonds to 1 C)": [-0.02, -0.05], "adsorbate C (which had bonds to 1 C, 2 H and 1 N)": [0.43, 0.28], "surface Mo": [-0.06, 0.12]}}, "dipole_of_the_free_adsorbate_debye": 0.57, "work_function_clean_and_covered_eV": [4.75, 3.07], "d_band_centre_of_the_clean_site_from_the_fermi_level_eV": {"Mo": -0.2}, "other_relaxed_structures": [{"binding": "Its Hf is bonded to 1 Mo of the surface; 3 of its N are each bonded to 1 Mo of the surface; 2 of its H are each bonded to 1 Mo of the surface; 1 of its C is bonded to 1 Mo of the surface.", "closest_bonds": ["adsorbate Hf (which had bonds to 4 N) to surface Mo, 2.99 Å", "adsorbate N (which had bonds to 2 C and 1 Hf) to surface Mo, 2.30 Å"], "energy_from_the_same_zero_eV": -3.0}, {"binding": "It is split into C12H30HfN3 (bonded to the surface's Mo) and C4H10N (bonded to the surface's Mo). Within the adsorbate 1 Hf–N bond opened.", "energy_from_the_same_zero_eV": -2.98}], "structure": {"about": "In Å, from the slab's nearest atom, with z along the outward normal.", "cell_ang": [[12.963, 0.0, 0.0], [-6.1, 11.862, 0.0], [0.0, 0.0, 31.0]], "adsorbate": ["Hf 1.47 3.99 2.72", "C -0.08 4.94 6.71", "C 0.97 5.27 5.65", "N 1.41 4.15 4.83", "C 1.96 3.08 5.66", "C 3.12 3.48 6.56", "H -0.98 4.51 6.27", "H 0.28 4.25 7.47", "H -0.38 5.86 7.23", "H 0.56 6.03 5.00", "H 1.83 5.74 6.15", "H 1.18 2.62 6.28", "H 2.31 2.29 5.00", "H 3.91 3.97 5.99", "H 2.81 4.16 7.36", "H 3.55 2.59 7.04", "C -0.01 -0.03 2.92", "C 0.48 1.36 3.25", "N -0.06 2.46 2.43", "C -1.50 2.57 2.64", "C -2.03 2.49 4.07", "H 0.27 -0.73 3.72", "H 0.51 -0.46 2.04", "H -1.09 -0.09 2.80", "H 0.27 1.57 4.30", "H 1.57 1.36 3.15", "H -2.01 1.72 2.10", "H -1.86 3.50 2.19", "H -1.46 3.16 4.72", "H -1.98 1.48 4.48", "H -3.07 2.80 4.07", "C -1.45 7.01 3.57", "C -0.74 5.82 2.95", "N 0.66 5.97 2.46", "C 1.20 7.33 2.54", "C 1.71 7.93 3.86", "H -1.00 7.33 4.51", "H -1.50 7.86 2.89", "H -2.48 6.71 3.77", "H -1.39 5.52 2.09", "H -0.79 4.97 3.65", "H 0.45 8.06 2.14", "H 2.10 7.34 1.88", "H 0.92 8.13 4.58", "H 2.46 7.29 4.32", "H 2.18 8.88 3.61", "C 4.25 5.37 3.33", "C 4.60 3.94 3.02", "N 3.49 3.11 2.52", "C 3.93 1.70 2.64", "C 4.15 1.04 4.00", "H 3.82 5.89 2.45", "H 5.15 5.93 3.60", "H 3.54 5.43 4.15", "H 5.45 3.91 2.29", "H 5.02 3.49 3.93", "H 4.91 1.63 2.11", "H 3.22 1.05 2.10", "H 4.77 0.16 3.83", "H 3.23 0.70 4.46", "H 4.68 1.69 4.71"], "nearest_atoms_of_the_slab": ["Mo 0.00 0.00 0.00", "Mo -2.32 2.19 0.02", "Mo 1.19 8.17 0.02", "Mo 5.37 1.15 -0.04", "Mo 2.69 0.55 -0.04", "Mo -1.93 4.93 -0.04", "Mo 5.76 3.85 -0.02", "Mo 0.41 2.74 0.16", "Mo 0.73 5.44 0.12", "Mo 3.05 3.29 0.16", "Mo 3.45 5.97 -0.04", "Mo 3.85 8.69 -0.03", "Mo -1.55 7.64 -0.06", "Mo -0.38 -2.67 -0.02", "Mo -2.68 -0.51 -0.03", "Mo 2.30 -2.12 -0.02", "Mo 6.12 6.54 -0.01", "Mo -1.13 10.30 -0.03", "Mo -4.58 4.38 -0.01", "Mo -4.95 1.67 -0.01", "Mo 1.54 10.85 -0.01", "Mo -4.21 7.07 -0.01"]}}, "as_the_other_functionals_relaxed_it": {"rev-vdW-DF2": {"lattice_longer_by_percent": 0.1, "binding": "3 of its N are each bonded to 1 Mo of the surface; 1 of its C is bonded to 1 Mo of the surface.", "bond_from_its_N_to_Mo_ang": 2.32}, "vdW-DF2": {"lattice_longer_by_percent": 2.7, "binding": "2 of its N are each bonded to 1 Mo of the surface.", "bond_from_its_N_to_Mo_ang": 2.53}}, "orbital_levels_from_the_vacuum_eV": {"about": "An empty level within 1.2 eV of the vacuum is left out.", "r²SCAN+rVV10": {"free_adsorbate": {"highest_filled": -4.54}}}, "runs_below": "They are those on the slab with its adsorbate, and any that ran out of memory. The references' had like inputs, and are left out with their warnings. The first steps were stopped after six on purpose, which the DFT code can call a failure.", "run_times": ["relaxations with a learned potential, and not DFT (149 atoms): 64 s on one shared H100.", "search for poses with the learned potential PET-MAD-S 1.6.0 and D3 (149 atoms): 2,001 s on 16 vCPUs (Intel Xeon).", "run in the DFT code that needed more memory, 10 runs: 37 to 411 s each on 8 vCPUs (AMD EPYC, Intel Xeon).", "r²SCAN+rVV10 first steps from several poses in the DFT code, 3 runs (149 atoms): 638 to 963 s each on 16 vCPUs (AMD EPYC).", "r²SCAN+rVV10 relaxation, 5 runs (149 atoms): 458 to 799 s each on 16 vCPUs (AMD EPYC).", "run in the DFT code that needed more memory: 984 s on 16 vCPUs (AMD EPYC).", "r²SCAN+rVV10 single point (149 atoms): 728 s on 32 vCPUs (AMD EPYC).", "r²SCAN+rVV10 single point, 2 runs (149 atoms): 423 to 429 s each on 16 vCPUs (AMD EPYC).", "rev-vdW-DF2 relaxation (149 atoms): 1,436 s on 8 vCPUs (AMD EPYC).", "rev-vdW-DF2 single point (149 atoms): 168 s on 16 vCPUs (Intel Xeon).", "vdW-DF2 relaxation (149 atoms): 884 s on 16 vCPUs (AMD EPYC).", "vdW-DF2 single point (149 atoms): 217 s on 16 vCPUs (AMD EPYC)."]}